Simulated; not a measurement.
{"formula": "Mg2HgCdSe4", "space_group": "I-42m", "property": "point defect", "of": {"defect": "In on Cd's site"}, "method": {"name": "r²SCAN+rVV10 supercell at one k-point, searched from several starting structures in PBEsol, corrected for its size, and set against HSE06's band edges", "program": "VASP 6.6.1, with our DFT code for the band edges and the permittivity, and pydefect 0.10.1 for the correction"}, "notes": ["Charges from +1 to −1 were calculated, in a supercell of 48 atoms whose images lie 11.3 Å apart. There, at one mean-value k-point, away from Γ, VASP relaxed eleven defect structures with PBEsol, and then, with r²SCAN+rVV10, the best at each charge that the defect held. A relaxation stops, often at its first step in the second functional, once it is predicted to gain under 4 meV more in the first or 8 meV in the second, and that gain is counted. One that runs out of steps may have up to 50 meV left. The size correction (after Kumagai and Oba) uses a static permittivity of 9.5 to 10.3 by axis.", "Only the nearest neighbours are listed, so longer bonds may be left out.", "The remaining notes are on the crystal's structure and ground state.", "The gap in r²SCAN+rVV10 is typically 20 to 30% too narrow, by our tests.", "With spin–orbit coupling a gap in r²SCAN+rVV10 is usually too narrow, so it needn't be nearer the real one than the gap without."], "caution": "Some of these results are doubtful; see the notes after them.", "values": {"host_band_gap_eV": 1.98, "stable_charges": [1, 0], "transition_levels": [{"charges": "+1/0", "above_valence_band_eV": 1.96, "below_conduction_band_eV": 0.02, "kind": "shallow donor"}], "formation_energy_with_fermi_level_at_valence_band_top_eV": {"+1": -1.25, "0": 0.71}, "formation_energy_with_fermi_level_in_mid_gap_eV": -0.26, "growth_for_these_energies": {"favours_the_defect": "most", "chemical_potentials_from_elements_at_0_K_eV": {"In": -1.01, "Cd": -0.95}, "in_equilibrium_with": ["the phases into which the crystal would decompose, in its place", "elemental Hg", "solid CdSe from the Materials Project", "solid HgSe from the Materials Project", "solid CdIn₂Se₄ from the Materials Project"]}}, "structure": {"cell": {"a": 6.047, "c": 11.946}, "sites": [["Mg", "4d", 0, 0.5, 0.25], ["Hg", "2a", 0, 0, 0], ["Cd", "2b", 0, 0, 0.5], ["Se", "8i", 0.2481, 0.2481, 0.3686]], "relaxed_in": "r²SCAN+rVV10", "starting_structure": "a calculated one from the Alexandria database"}, "ground_state": {"method": "r²SCAN+rVV10", "program": "our DFT code", "energy_above_hull_meV_per_atom": 26, "magnetic_order": "none"}, "notes_on_the_results": {"notes": ["Aligned by the mean electrostatic potential, HSE06's valence-band top lies 0.29 eV below r²SCAN+rVV10's, and its conduction-band bottom 0.20 eV above r²SCAN+rVV10's, whose gap is 1.49 eV with the supercell's settings. These values leave out spin–orbit coupling, which narrows the ground state's gap by 0.11 eV. Unless it is said below, a deep level stays put while those edges move, so its depth changes by that edge's shift.", "The level (+1/0) is shallow: no deeper state of its electron was found by a search that began in PBEsol, and a hydrogen-like model with a calculated band mass of 0.16 free-electron masses binds it by roughly 0.021 eV.", "At a charge of +1, it has 4 Se at 2.59 Å, where Cd had 4 Se at 2.64 Å.", "These energies put the crystal 26 meV per atom above its competing phases of other formulas, which is within the functional's error, so it is taken as level with them, which narrows the chemical potentials' range or fixes them.", "At a charge of −1 the extra electrons spread widely from each of the search's usual starting structures that settled in PBEsol, whose conduction band lies too low. So three distorted starting structures were relaxed again at a k-point where that band lies 0.63 eV higher. The lowest structure that kept those electrons localised was relaxed in r²SCAN+rVV10 at the usual k-point, and kept them there too.", "With the Fermi level at the valence-band top, the formation energy is 3.76 eV at a charge of −1. By these runs that charge is never stable, and in a larger cell the defect may not keep it.", "With the Fermi level less than 1.25 eV above the valence-band top its energy is below zero, so it would form until it had pushed the Fermi level back."], "on_the_method": {"known_error": "Twenty donors' levels were 0.15 eV from measured ones on average, but the seven deeper than 0.1 eV were 0.4 off and the worst 1.4; formation energies were 0.5 eV off for Schottky and Frenkel pairs, nearly all in halides, and a like calculation of neutral oxygen vacancies was 0.8 eV off."}}, "run_times": {"this_property": ["Our DFT code, r²SCAN single point, 2 runs (8 atoms): 9 s (75 k-points) and 14 s (200 k-points) on 4 vCPUs (AMD EPYC).", "Our DFT code, r²SCAN single point with band energies, 2 runs (8 atoms, 75 k-points): 8 s (bands at 3 k-points) and 26 s (bands at 49 k-points) on 4 vCPUs (AMD EPYC).", "Our DFT code, HSE06 single point with band energies (8 atoms, 75 k-points, bands at 1 k-point): 48 s on 16 vCPUs (AMD EPYC).", "Our DFT code, r²SCAN single point with band energies (8 atoms, 5×5×5 k-mesh, bands at 4 k-points): 7 s on 4 vCPUs (Intel Xeon 6975P-C).", "Our DFT code, r²SCAN DFPT Γ-point phonons, permittivity and Born charges with their ground state (8 atoms, 75 k-points, 7×7×7 k-mesh for the density and further k-points of its own for the field's response): 2.9 min on 4 vCPUs (Intel Xeon Platinum 8488C).", "pydefect, finite-size charge corrections, 16 runs: 2 to 3 s each on 4 vCPUs (AMD EPYC), summing to 33 s.", "Its runs, timed or not, include those on the perfect crystal, and any on an element, but not those behind its hull of competing phases."]}}